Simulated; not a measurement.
{"formula": "SrY3Zn4", "space_group": "P4/mmm", "property": "orbital make-up of the electronic states", "method": {"name": "r²SCAN, with Löwdin's projections of the states", "program": "our DFT code", "known_error": "In our tests on 61 crystals, our DFT code and VASP agreed within 0.05 eV on a centre and 1 point on a share nine times in ten, but another choice of orbitals often changes a share by 10 to 60% of itself, and typically moves a centre by 0.1 eV, or by 0.3 for an early metal's d and 0.7 for a metal's p."}, "notes": ["Our DFT code projects the states on free atoms' orbitals, made orthogonal by Löwdin's method, and our own script averages over energy, so counts and shares are approximate.", "A shell's centre is the mean energy of the middle 80% of its filled states, over all its element's atoms, and its marks are the means around their 10% and 90% points. Its count includes its share of the bonds, so a formally empty shell has one too.", "In our tests against measurement (in arXiv:1505.05245 and arXiv:2007.11150), r²SCAN put the d states of Zn and Cd 1.6 to 3.2 eV too high.", "Energies are from the Fermi level, and states are counted down to −17 eV. A shell may have gaps between its marks, so its centre is a mean and needn't be a level. Weight in a distant band can pull a mark far out, and the centre too.", "Densities of states are of both spins, and are converged to about 5%, except beside narrow peaks and in dips. Those at the Fermi level are averaged over about 0.1 eV, so beside a steep edge they take in its tail.", "The rest of the states lies in shells that aren't named, such as most elements' outer s, or in no orbital, as between the atoms. Most metals' empty p shells aren't projected on, so their neighbours' counts and shares take in part of that weight.", "The empty d shell of Sr is projected on for the shares, and not for the counts.", "The d shells of Sr and Y are wide enough to take in part of the neighbours' states, so their weight in the filled states and at the Fermi level can be too high."], "structure": {"cell": {"a": 5.15, "c": 7.23}, "sites": [["Sr", "1a", 0, 0, 0], ["Y", "1b", 0, 0, 0.5], ["Y", "1c", 0.5, 0.5, 0], ["Y", "1d", 0.5, 0.5, 0.5], ["Zn", "4i", 0, 0.5, 0.2718]], "relaxed_in": "r²SCAN", "starting_structure": "a calculated one from the Alexandria database"}, "values": {"filled_shells": {"Y 4d": {"electrons_per_atom": 2.6, "centre_eV": -1.68, "lower_mark_eV": -4.5, "upper_mark_eV": -0.3}, "Zn 3d": {"electrons_per_atom": 10.0, "centre_eV": -7.21, "lower_mark_eV": -7.3, "upper_mark_eV": -7.1}}, "states_at_the_fermi_level_per_eV_per_atom": 0.75, "mean_states_per_eV_per_atom_in_ranges_from_the_fermi_level": {"−1.5 to 0 eV": 0.69, "−0.3 to 0 eV": 0.69, "0 to 0.3 eV": 0.77, "0 to 1.5 eV": 0.63}, "shares_at_the_fermi_level_percent": {"Y 4d": 56, "Sr 4d": 11, "Zn 3d": 1, "the rest": 32}, "states_at_the_fermi_level_per_eV_per_atom_of_its_element": {"Sr 4d": 0.68, "Y 4d": 1.11, "Zn 3d": 0.013}}, "ground_state": {"method": "r²SCAN", "program": "our DFT code", "energy_above_hull_meV_per_atom": 68, "magnetic_order": "none"}, "notes_on_the_results": {"notes": ["Within 1.5 eV of the Fermi level the density of states, per eV and atom and averaged over about 0.1 eV, is highest (1.23) at the upper end of that range. Within 1.5 eV of the Fermi level it is lowest (0.29) at +1.05 eV."]}, "run_times": {"this_property": ["Our DFT code, r²SCAN single point with density of states, 2 runs (8 atoms, 245 k-points, 1,521-point k-mesh for the density of states): 10 to 12 s each on 16 vCPUs (AMD EPYC).", "Of these, the runs added for the analysis of the shells (methods run: r²SCAN) used 3.2 vCPU-minutes.", "Of these, the runs added for the analysis of the Fermi level (methods run: r²SCAN) used 2.7 vCPU-minutes.", "A calculation may also rest on runs that weren't added for it."]}}